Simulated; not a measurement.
{"pair": "F–W", "atomic_numbers": [9, 74], "series": ["Short-range repulsion between F and another atom", "Short-range repulsion between W and another atom"], "about": "The energy of two neutral atoms as they're pushed together, over that of the separate atoms in the same method. It sets how an ion scatters and slows in plasma etching, sputtering and implantation. Each value is that of the lowest electronic state found with the nuclei at rest. A real collision can be too fast to stay in that state, and can eject electrons, and in a solid the neighbours change the last few eV.", "method": "All-electron calculations in PySCF, spin-unrestricted, with scalar relativity (spin-free X2C), Gaussian nuclei, density fitting and no spin–orbit coupling. The basis is Dyall's uncontracted all-electron triple-zeta one, to which we added even-tempered diffuse functions, and d and f functions in its gaps. It has no counterpoise correction. Of the functionals, r²SCAN is the main one, and only ωB97M-V has a term for dispersion.", "search": "At each distance r²SCAN searched the spins and the numbers of filled σ, π, δ and φ orbitals, in the like double-zeta basis, with real orbitals and the symmetry C2v. It moved one electron at a time, tried the neighbouring distances' configurations and orbitals, and tried opposite spins on the two atoms. The other methods ranked up to twelve of its configurations within 2 eV of its lowest, in that basis. Its own lowest few and each of theirs were then run in the triple-zeta basis, where each method gives its lowest. They all start from r²SCAN's orbitals, so they can miss a state that it puts higher or lacks, as where Hartree–Fock would part the two spins further, or slide into another of the same symmetry. No solution's stability was tested, so one may be a saddle point, and too high. For each free atom, up to eight within 2 eV were run in every method. A d-block atom was also run from every high-spin filling of its s and d orbitals, and of their hybrids. Under about 100 eV, Hartree–Fock then made a like search of its own for the pair, and gives the lower of its two results. MP2 and CCSD(T) weren't run on that search's states.", "correlated_methods": "CCSD(T) is unrestricted MP2 in the triple-zeta basis, plus the difference between CCSD(T) and MP2 in the double-zeta one, without its highest empty orbitals. For the pair it's the lowest over the configurations that are lowest in r²SCAN, ωB97M-V or MP2. A run with an amplitude over 0.6 has broken down, and isn't counted, for the pair or for an atom. CCSD(T) also needs the same Hartree–Fock determinant in both bases. So under 100 eV it isn't given where a jump in the difference between their MP2 correlation energies suggests otherwise, as at about 0.2% of points. MP2 and CCSD(T) correlate the outer 35 of the 83 electrons, and are given only at distances where a gap still lies between those and the rest. In MP2 tests of four heavy pairs that freeze shallow shells, that raised the repulsion by up to 4% at 20 to 110 eV, and by up to 16% at a few eV.", "formulas": "ZBL, Kr–C and Molière aren't calculations of this pair. They're the general screened Coulomb formulas that simulators of sputtering and implantation use, with the last two on Firsov's screening length, as in SDTrimSP's manual (Mutzke et al., report IPP 2019-02).", "numerical_checks": "A sample of 89 pairs was searched again, about twice as widely. Atoms with open d shells are the hardest to search, and there is one such atom in 39 of those pairs, and two in 14. Of the sample's 1845 distances, the second search was over 0.05 eV lower at 5 (at worst by 0.08 eV, for Mg–La at 2.2 Å, or 4% of its energy of 2.11 eV), and the first at 4 (at worst by 0.12 eV, for Br–Zr at 2 Å, or 7.1% of its energy of -1.67 eV). At 24 test geometries of 12 pairs, a much finer grid, exact integrals on the same density, and dropping fewer nearly dependent functions each moved r²SCAN's repulsion by at most 0.004 eV, and at most 0.7%.", "lab_check": "This sort of pair hasn't been checked against measurements, which we have only for pairs of noble gases. Pairs of noble gases missed our check against 26 curves of 14 pairs, which were fitted to the scattering of fast beams between 1954 and 1974, and mostly come from one review (Leonas, Sov. Phys. Usp. 15, 266 (1973)). At the middles of those curves, from 0.4 to 78 eV, r²SCAN's closest approach is off by a mean 5.4% (the mark was 5%, the signed mean is +3.7% and the worst 13%), CCSD(T)'s by 5.4% and the ZBL formula's by 9.7%. In its changes between pairs, of a mean 0.61 Å, r²SCAN is off by 21% (the mark was a third), with the right sign in 219 of the 222 over 0.1 Å.", "doubts": ["All the methods lack spin–orbit coupling, which is strong in W. In rough tests of six pairs with W, Pt, Pb or Bi (smeared r²SCAN without spin, in the double-zeta basis), it raised the repulsion by 8 to 48% at 2 to 5 eV, and moved it by up to 5% near 35 eV, and by at most 0.6% over 200 eV. So the last few eV are probably too low, and the free atom's spin needn't be the real one's."], "free_atoms_in_r²SCAN": {"F": {"spin": 1, "highest_filled_level_eV": -10.77}, "W": {"spin": 6, "highest_filled_level_eV": -4.3}}, "energies_eV": [{"distance_Å": 0.2, "r²SCAN": 10382.2, "LDA": 10372.9, "PBE0": 10379.8, "ωB97M-V": 10381.1, "Hartree–Fock": 10376.8, "MP2": 10376.2, "CCSD(T)": 10376.3, "ZBL": 11563.7, "Kr–C": 10867.0, "Molière": 10615.6}, {"distance_Å": 0.25, "r²SCAN": 6369.2, "LDA": 6360.2, "PBE0": 6367.9, "ωB97M-V": 6369.7, "Hartree–Fock": 6367.8, "ZBL": 7097.8, "Kr–C": 6678.1, "Molière": 6703.2}, {"distance_Å": 0.3, "r²SCAN": 4113.6, "LDA": 4105.3, "PBE0": 4113.0, "ωB97M-V": 4114.8, "Hartree–Fock": 4116.4, "MP2": 4110.9, "CCSD(T)": 4112.4, "ZBL": 4613.6, "Kr–C": 4345.0, "Molière": 4522.8}, {"distance_Å": 0.35, "r²SCAN": 2730.4, "LDA": 2723.4, "PBE0": 2729.8, "ωB97M-V": 2731.0, "Hartree–Fock": 2732.2, "MP2": 2725.9, "CCSD(T)": 2727.6, "ZBL": 3129.3, "Kr–C": 2944.4, "Molière": 3193.1}, {"distance_Å": 0.4, "r²SCAN": 1877.6, "LDA": 1871.3, "PBE0": 1877.0, "ωB97M-V": 1878.0, "Hartree–Fock": 1879.5, "MP2": 1872.8, "CCSD(T)": 1874.7, "ZBL": 2194.4, "Kr–C": 2058.5, "Molière": 2327.2}, {"distance_Å": 0.45, "r²SCAN": 1333.0, "LDA": 1327.0, "PBE0": 1332.5, "ωB97M-V": 1333.4, "Hartree–Fock": 1335.5, "MP2": 1328.5, "CCSD(T)": 1330.3, "ZBL": 1580.6, "Kr–C": 1475.6, "Molière": 1735.3}, {"distance_Å": 0.5, "r²SCAN": 967.1, "LDA": 961.5, "PBE0": 966.7, "ωB97M-V": 967.6, "Hartree–Fock": 970.4, "MP2": 963.2, "CCSD(T)": 964.8, "ZBL": 1163.8, "Kr–C": 1079.9, "Molière": 1316.0}, {"distance_Å": 0.6, "r²SCAN": 523.5, "LDA": 518.7, "PBE0": 523.2, "ωB97M-V": 523.9, "Hartree–Fock": 527.4, "MP2": 520.0, "CCSD(T)": 521.7, "ZBL": 664.3, "Kr–C": 608.2, "Molière": 784.2}, {"distance_Å": 0.7, "r²SCAN": 289.1, "LDA": 285.1, "PBE0": 288.9, "ωB97M-V": 289.4, "Hartree–Fock": 292.8, "MP2": 286.2, "CCSD(T)": 287.6, "ZBL": 399.6, "Kr–C": 360.8, "Molière": 482.9}, {"distance_Å": 0.8, "r²SCAN": 164.1, "LDA": 160.5, "PBE0": 163.8, "ωB97M-V": 164.1, "Hartree–Fock": 167.5, "MP2": 161.7, "CCSD(T)": 162.9, "ZBL": 249.8, "Kr–C": 222.5, "Molière": 304.0}, {"distance_Å": 0.9, "r²SCAN": 95.46, "LDA": 92.33, "PBE0": 95.33, "ωB97M-V": 95.32, "Hartree–Fock": 98.76, "MP2": 93.79, "CCSD(T)": 94.51, "ZBL": 160.9, "Kr–C": 141.4, "Molière": 194.5}, {"distance_Å": 1.0, "r²SCAN": 55.4, "LDA": 52.44, "PBE0": 55.29, "ωB97M-V": 55.2, "Hartree–Fock": 59.02, "MP2": 54.16, "CCSD(T)": 54.73, "ZBL": 106.2, "Kr–C": 91.8, "Molière": 126.1}, {"distance_Å": 1.1, "r²SCAN": 31.25, "LDA": 28.42, "PBE0": 31.18, "ωB97M-V": 31.0, "Hartree–Fock": 35.15, "MP2": 30.26, "CCSD(T)": 30.76, "ZBL": 71.58, "Kr–C": 60.64, "Molière": 82.55}, {"distance_Å": 1.2, "r²SCAN": 16.37, "LDA": 13.69, "PBE0": 16.33, "ωB97M-V": 16.06, "Hartree–Fock": 20.35, "MP2": 15.55, "CCSD(T)": 15.95, "ZBL": 49.13, "Kr–C": 40.59, "Molière": 54.5}, {"distance_Å": 1.3, "r²SCAN": 7.261, "LDA": 4.749, "PBE0": 7.254, "ωB97M-V": 6.892, "Hartree–Fock": 11.18, "MP2": 6.59, "CCSD(T)": 6.84, "ZBL": 34.28, "Kr–C": 27.44, "Molière": 36.24}, {"distance_Å": 1.4, "r²SCAN": 1.873, "LDA": -0.469, "PBE0": 1.89, "ωB97M-V": 1.447, "Hartree–Fock": 5.052, "MP2": 1.344, "CCSD(T)": 1.409, "ZBL": 24.28, "Kr–C": 18.71, "Molière": 24.23}, {"distance_Å": 1.5, "r²SCAN": -1.531, "LDA": -3.548, "PBE0": -1.513, "ωB97M-V": -2.006, "Hartree–Fock": 1.068, "MP2": -1.919, "CCSD(T)": -1.882, "ZBL": 17.44, "Kr–C": 12.84, "Molière": 16.29}, {"distance_Å": 1.6, "r²SCAN": -3.55, "LDA": -5.296, "PBE0": -3.383, "ωB97M-V": -3.928, "Hartree–Fock": -1.315, "MP2": -3.698, "CCSD(T)": -3.808, "ZBL": 12.69, "Kr–C": 8.863, "Molière": 11.0}], "closest_approach": {"about": "The turning point of a head-on collision with that energy in the centre-of-mass frame, by interpolating each method's energies.", "values": [{"energy_eV": 1, "distance_Å": {"r²SCAN": 1.421, "LDA": 1.366, "PBE0": 1.422, "ωB97M-V": 1.411, "Hartree–Fock": 1.502, "MP2": 1.409, "CCSD(T)": 1.41, "ZBL": 2.538, "Kr–C": 2.21, "Molière": 2.23}, "formulas'_errors_in_%_of_r²SCAN's_distance": {"ZBL": 78.6, "Kr–C": 55.5, "Molière": 56.8}, "of_the_methods_but_Hartree–Fock": {"spread_in_%_of_r²SCAN's_distance": 3.9, "against_ZBL": "all stop the atoms closer together"}}, {"energy_eV": 3, "distance_Å": {"r²SCAN": 1.375, "LDA": 1.328, "PBE0": 1.375, "ωB97M-V": 1.366, "Hartree–Fock": 1.446, "MP2": 1.363, "CCSD(T)": 1.365, "ZBL": 2.103, "Kr–C": 1.899, "Molière": 1.938}, "formulas'_errors_in_%_of_r²SCAN's_distance": {"ZBL": 53.0, "Kr–C": 38.1, "Molière": 40.9}, "of_the_methods_but_Hartree–Fock": {"spread_in_%_of_r²SCAN's_distance": 3.4, "against_ZBL": "all stop the atoms closer together"}}, {"energy_eV": 10, "distance_Å": {"r²SCAN": 1.264, "LDA": 1.235, "PBE0": 1.264, "ωB97M-V": 1.26, "Hartree–Fock": 1.316, "MP2": 1.256, "CCSD(T)": 1.259, "ZBL": 1.677, "Kr–C": 1.567, "Molière": 1.624}, "formulas'_errors_in_%_of_r²SCAN's_distance": {"ZBL": 32.7, "Kr–C": 24.0, "Molière": 28.5}, "of_the_methods_but_Hartree–Fock": {"spread_in_%_of_r²SCAN's_distance": 2.3, "against_ZBL": "all stop the atoms closer together"}}, {"energy_eV": 30, "distance_Å": {"r²SCAN": 1.107, "LDA": 1.092, "PBE0": 1.106, "ωB97M-V": 1.105, "Hartree–Fock": 1.13, "MP2": 1.101, "CCSD(T)": 1.104, "ZBL": 1.338, "Kr–C": 1.277, "Molière": 1.347}, "formulas'_errors_in_%_of_r²SCAN's_distance": {"ZBL": 20.9, "Kr–C": 15.4, "Molière": 21.7}, "of_the_methods_but_Hartree–Fock": {"spread_in_%_of_r²SCAN's_distance": 1.4, "against_ZBL": "all stop the atoms closer together"}}, {"energy_eV": 100, "distance_Å": {"r²SCAN": 0.891, "LDA": 0.886, "PBE0": 0.891, "ωB97M-V": 0.891, "Hartree–Fock": 0.898, "MP2": 0.888, "CCSD(T)": 0.89, "ZBL": 1.015, "Kr–C": 0.98, "Molière": 1.054}, "formulas'_errors_in_%_of_r²SCAN's_distance": {"ZBL": 13.9, "Kr–C": 9.9, "Molière": 18.3}, "of_the_methods_but_Hartree–Fock": {"spread_in_%_of_r²SCAN's_distance": 0.7, "against_ZBL": "all stop the atoms closer together"}}, {"energy_eV": 300, "distance_Å": {"r²SCAN": 0.694, "LDA": 0.691, "PBE0": 0.694, "ωB97M-V": 0.694, "Hartree–Fock": 0.696, "MP2": 0.692, "CCSD(T)": 0.693, "ZBL": 0.76, "Kr–C": 0.737, "Molière": 0.803}, "formulas'_errors_in_%_of_r²SCAN's_distance": {"ZBL": 9.6, "Kr–C": 6.3, "Molière": 15.8}, "of_the_methods_but_Hartree–Fock": {"spread_in_%_of_r²SCAN's_distance": 0.4, "against_ZBL": "all stop the atoms closer together"}}, {"energy_eV": 1000, "distance_Å": {"r²SCAN": 0.4947, "LDA": 0.4939, "PBE0": 0.4947, "ωB97M-V": 0.4948, "Hartree–Fock": 0.4952, "MP2": 0.4941, "CCSD(T)": 0.4944, "ZBL": 0.526, "Kr–C": 0.513, "Molière": 0.552}, "formulas'_errors_in_%_of_r²SCAN's_distance": {"ZBL": 6.3, "Kr–C": 3.6, "Molière": 11.6}, "of_the_methods_but_Hartree–Fock": {"spread_in_%_of_r²SCAN's_distance": 0.2, "against_ZBL": "all stop the atoms closer together"}}, {"energy_eV": 3000, "distance_Å": {"r²SCAN": 0.3381, "LDA": 0.3378, "PBE0": 0.3381, "ωB97M-V": 0.3381, "Hartree–Fock": 0.3382, "MP2": 0.338, "CCSD(T)": 0.338, "ZBL": 0.3557, "Kr–C": 0.3475, "Molière": 0.3595}, "formulas'_errors_in_%_of_r²SCAN's_distance": {"ZBL": 5.2, "Kr–C": 2.8, "Molière": 6.3}, "of_the_methods_but_Hartree–Fock": {"spread_in_%_of_r²SCAN's_distance": 0.1, "against_ZBL": "all stop the atoms closer together"}}]}, "momentum_transfer_cross_section": {"about": "The classical scattering integral of 1 − cos θ over the impact area, at that energy in the centre-of-mass frame, by our own quadrature. A calculated curve counts only where it's positive, so the pair's attraction is left out. The nuclear stopping is the energy that the moving atom loses to one at rest, integrated over the impact area, and so is that area times half its loss in a head-on collision. It's for the elements' mean masses, and leaves out electronic stopping.", "values": [{"energy_eV": 100, "area_Å²": {"r²SCAN": 2.91, "LDA": 2.86, "PBE0": 2.91, "ωB97M-V": 2.91, "Hartree–Fock": 2.97, "MP2": 2.89, "CCSD(T)": 2.9, "ZBL": 3.84, "Kr–C": 3.57, "Molière": 4.07}, "formulas'_errors_in_%_of_r²SCAN's_area": {"ZBL": 32.0, "Kr–C": 22.6, "Molière": 40.0}, "nuclear_stopping": {"F on W": {"energy_in_the_laboratory_eV": 110, "eV_Å²": {"r²SCAN": 54.5, "ZBL": 71.9}}, "W on F": {"energy_in_the_laboratory_eV": 1068, "eV_Å²": {"r²SCAN": 527.0, "ZBL": 696.0}}}}, {"energy_eV": 300, "area_Å²": {"r²SCAN": 1.81, "LDA": 1.8, "PBE0": 1.81, "ωB97M-V": 1.82, "Hartree–Fock": 1.83, "MP2": 1.8, "CCSD(T)": 1.81, "ZBL": 2.22, "Kr–C": 2.09, "Molière": 2.46}, "formulas'_errors_in_%_of_r²SCAN's_area": {"ZBL": 22.5, "Kr–C": 15.1, "Molière": 35.6}, "nuclear_stopping": {"F on W": {"energy_in_the_laboratory_eV": 331, "eV_Å²": {"r²SCAN": 102.0, "ZBL": 125.0}}, "W on F": {"energy_in_the_laboratory_eV": 3203, "eV_Å²": {"r²SCAN": 987.0, "ZBL": 1210.0}}}}, {"energy_eV": 1000, "area_Å²": {"r²SCAN": 0.971, "LDA": 0.968, "PBE0": 0.971, "ωB97M-V": 0.972, "Hartree–Fock": 0.973, "MP2": 0.968, "CCSD(T)": 0.97, "ZBL": 1.11, "Kr–C": 1.05, "Molière": 1.24}, "formulas'_errors_in_%_of_r²SCAN's_area": {"ZBL": 14.5, "Kr–C": 8.5, "Molière": 28.1}, "nuclear_stopping": {"F on W": {"energy_in_the_laboratory_eV": 1103, "eV_Å²": {"r²SCAN": 182.0, "ZBL": 208.0}}, "W on F": {"energy_in_the_laboratory_eV": 10677, "eV_Å²": {"r²SCAN": 1760.0, "ZBL": 2020.0}}}}, {"energy_eV": 3000, "area_Å²": {"r²SCAN": 0.48, "LDA": 0.479, "PBE0": 0.48, "ωB97M-V": 0.48, "Hartree–Fock": 0.48, "MP2": 0.479, "CCSD(T)": 0.479, "ZBL": 0.535, "Kr–C": 0.51, "Molière": 0.571}, "formulas'_errors_in_%_of_r²SCAN's_area": {"ZBL": 11.5, "Kr–C": 6.3, "Molière": 19.0}, "nuclear_stopping": {"F on W": {"energy_in_the_laboratory_eV": 3310, "eV_Å²": {"r²SCAN": 270.0, "ZBL": 301.0}}, "W on F": {"energy_in_the_laboratory_eV": 32030, "eV_Å²": {"r²SCAN": 2610.0, "ZBL": 2910.0}}}}]}, "electronic_states": {"about": "In r²SCAN. The screening is the energy as a share of the bare nuclei's repulsion. The spin is the excess of electrons with one spin over those with the other, or 2S. Where S² is well over S(S + 1), the determinant mixes several spin states, and its spin needn't be the true ground state's. Other methods' spins are given where their lowest configuration's differs. A dipole is positive if the second atom's end is. The next configuration's energy is over the lowest's, and is given only where one that was run lies within 1 eV. It has to differ in its numbers of σ, π, δ or φ electrons, or of doubly filled orbitals.", "values": [{"distance_Å": 0.2, "screening": 0.217, "electrons": "30 σ, 33 π, 16 δ, 4 φ", "spin": 1, "S²": 0.76, "highest_filled_level_eV": -3.87, "dipole_D": -1.22, "next_configuration_eV": 0.9, "starts_tried": 9}, {"distance_Å": 0.25, "screening": 0.166, "electrons": "30 σ, 33 π, 16 δ, 4 φ", "spin": 1, "S²": 0.76, "highest_filled_level_eV": -3.97, "dipole_D": -1.93, "next_configuration_eV": 0.71, "starts_tried": 10}, {"distance_Å": 0.3, "screening": 0.129, "electrons": "30 σ, 33 π, 16 δ, 4 φ", "spin": 1, "S²": 0.77, "highest_filled_level_eV": -3.62, "dipole_D": -1.13, "starts_tried": 11}, {"distance_Å": 0.35, "screening": 0.0996, "electrons": "30 σ, 33 π, 16 δ, 4 φ", "spin": 1, "S²": 0.76, "highest_filled_level_eV": -3.04, "dipole_D": 1.47, "next_configuration_eV": 0.22, "starts_tried": 7}, {"distance_Å": 0.4, "screening": 0.0783, "electrons": "30 σ, 33 π, 16 δ, 4 φ", "spin": 1, "S²": 0.76, "highest_filled_level_eV": -2.86, "dipole_D": 2.07, "next_configuration_eV": 0.04, "starts_tried": 6}, {"distance_Å": 0.45, "screening": 0.0625, "electrons": "31 σ, 32 π, 16 δ, 4 φ", "spin": 1, "S²": 0.76, "highest_filled_level_eV": -3.03, "dipole_D": -1.49, "next_configuration_eV": 0.06, "starts_tried": 6}, {"distance_Å": 0.5, "screening": 0.0504, "electrons": "31 σ, 32 π, 16 δ, 4 φ", "spin": 1, "S²": 0.75, "highest_filled_level_eV": -3.01, "dipole_D": -2.41, "next_configuration_eV": 0.24, "starts_tried": 6}, {"distance_Å": 0.6, "screening": 0.0328, "electrons": "31 σ, 32 π, 16 δ, 4 φ", "spin": 1, "S²": 0.75, "highest_filled_level_eV": -2.84, "dipole_D": -5.36, "next_configuration_eV": 0.88, "starts_tried": 7}, {"distance_Å": 0.7, "screening": 0.0211, "electrons": "31 σ, 32 π, 16 δ, 4 φ", "spin": 1, "S²": 0.75, "highest_filled_level_eV": -3.3, "dipole_D": -4.49, "starts_tried": 14}, {"distance_Å": 0.8, "screening": 0.0137, "electrons": "31 σ, 32 π, 16 δ, 4 φ", "spin": 1, "S²": 0.75, "highest_filled_level_eV": -3.64, "dipole_D": -3.94, "starts_tried": 14}, {"distance_Å": 0.9, "screening": 0.00896, "electrons": "32 σ, 32 π, 15 δ, 4 φ", "spin": 1, "S²": 0.76, "highest_filled_level_eV": -4.03, "dipole_D": -4.35, "next_configuration_eV": 0.18, "starts_tried": 17}, {"distance_Å": 1.0, "screening": 0.00578, "electrons": "32 σ, 32 π, 15 δ, 4 φ", "spin": 1, "S²": 0.76, "highest_filled_level_eV": -4.22, "dipole_D": -3.53, "starts_tried": 14}, {"distance_Å": 1.1, "screening": 0.00358, "electrons": "32 σ, 32 π, 15 δ, 4 φ", "spin": 1, "S²": 0.76, "highest_filled_level_eV": -3.85, "dipole_D": -2.66, "starts_tried": 14}, {"distance_Å": 1.2, "screening": 0.00205, "electrons": "32 σ, 32 π, 15 δ, 4 φ", "spin": 1, "S²": 0.76, "highest_filled_level_eV": -3.71, "dipole_D": -1.89, "starts_tried": 15}, {"distance_Å": 1.3, "screening": 0.000984, "electrons": "32 σ, 32 π, 15 δ, 4 φ", "spin": 1, "S²": 0.77, "highest_filled_level_eV": -3.71, "dipole_D": -1.25, "next_configuration_eV": 0.64, "starts_tried": 15}, {"distance_Å": 1.4, "screening": 0.000273, "electrons": "32 σ, 32 π, 15 δ, 4 φ", "spin": 1, "S²": 0.78, "highest_filled_level_eV": -3.8, "dipole_D": -0.69, "spin_in_other_methods": {"Hartree–Fock": 5}, "next_configuration_eV": 0.08, "starts_tried": 19}, {"distance_Å": 1.5, "screening": -0.00024, "electrons": "32 σ, 33 π, 14 δ, 4 φ", "spin": 3, "S²": 3.78, "highest_filled_level_eV": -4.19, "dipole_D": -0.48, "spin_in_other_methods": {"Hartree–Fock": 5}, "next_configuration_eV": 0.23, "starts_tried": 18}, {"distance_Å": 1.6, "screening": -0.000592, "electrons": "31 σ, 34 π, 14 δ, 4 φ", "spin": 5, "S²": 8.76, "highest_filled_level_eV": -3.78, "dipole_D": -0.04, "spin_in_other_methods": {"LDA": 3, "PBE0": 3, "ωB97M-V": 3, "MP2": 3, "CCSD(T)": 3}, "next_configuration_eV": 0.14, "starts_tried": 19}]}, "convergence_with_the_basis": [{"distance_Å": 0.35, "r²SCAN_eV": {"double_zeta": 2754.9, "triple_zeta": 2730.4, "quadruple_zeta": 2727.8}, "triple_over_quadruple_in_%": 0.1}, {"distance_Å": 0.7, "r²SCAN_eV": {"double_zeta": 295.6, "triple_zeta": 289.1, "quadruple_zeta": 288.3}, "triple_over_quadruple_in_%": 0.3}, {"distance_Å": 1.1, "r²SCAN_eV": {"double_zeta": 31.95, "triple_zeta": 31.25, "quadruple_zeta": 31.05}, "triple_over_quadruple_in_%": 0.6}, {"distance_Å": 1.4, "r²SCAN_eV": {"double_zeta": 2.096, "triple_zeta": 1.873, "quadruple_zeta": 1.79}, "triple_over_quadruple_in_%": 4.7}], "against_VASP": {"about": "How close VASP's PAW files can come. These are other runs than those above: r²SCAN without spin and with Fermi smearing of 0.3 eV, for the pair and its atoms, so that both codes treat spin and occupations alike. The values are free energies. VASP had its PBE-made files, a cubic box of 11 Å and the stated cutoff. Its error is against PySCF with all electrons, and includes those of its frozen cores, its overlapping spheres, its cutoff and its box, and that of PySCF's basis. The box's reached 3.5% in tests with Cs, at 3 eV. VASP's error is given as a percentage only where the all-electron repulsion is over 3 eV. A null is a run that didn't converge or finish, as VASP's may not where its spheres overlap far.", "values": [{"distance_Å": 0.8, "all_electrons_eV": 160.8, "VASP_eV": {"F and W at 400 eV": 126.3, "F and W_sv at 400 eV": 212.2, "F_h_GW and W_sv_GW at 900 eV": 171.1}, "error_in_%": {"F and W at 400 eV": -21.5, "F and W_sv at 400 eV": 31.9, "F_h_GW and W_sv_GW at 900 eV": 6.4}}, {"distance_Å": 0.9, "all_electrons_eV": 92.0, "VASP_eV": {"F and W at 400 eV": 79.21, "F and W_sv at 400 eV": 126.3, "F_h_GW and W_sv_GW at 900 eV": 100.0}, "error_in_%": {"F and W at 400 eV": -13.9, "F and W_sv at 400 eV": 37.2, "F_h_GW and W_sv_GW at 900 eV": 8.7}}, {"distance_Å": 1.0, "all_electrons_eV": 52.2, "VASP_eV": {"F and W at 400 eV": 48.28, "F and W_sv at 400 eV": 70.96, "F_h_GW and W_sv_GW at 900 eV": 56.93}, "error_in_%": {"F and W at 400 eV": -7.5, "F and W_sv at 400 eV": 35.9, "F_h_GW and W_sv_GW at 900 eV": 9.1}}, {"distance_Å": 1.1, "all_electrons_eV": 28.11, "VASP_eV": {"F and W at 400 eV": 27.84, "F and W_sv at 400 eV": 36.73, "F_h_GW and W_sv_GW at 900 eV": 30.3}, "error_in_%": {"F and W at 400 eV": -0.9, "F and W_sv at 400 eV": 30.7, "F_h_GW and W_sv_GW at 900 eV": 7.8}}, {"distance_Å": 1.2, "all_electrons_eV": 13.24, "VASP_eV": {"F and W at 400 eV": 14.06, "F and W_sv at 400 eV": 16.74, "F_h_GW and W_sv_GW at 900 eV": 14.13}, "error_in_%": {"F and W at 400 eV": 6.2, "F and W_sv at 400 eV": 26.5, "F_h_GW and W_sv_GW at 900 eV": 6.7}}, {"distance_Å": 1.3, "all_electrons_eV": 4.14, "VASP_eV": {"F and W at 400 eV": 4.87, "F and W_sv at 400 eV": 5.597, "F_h_GW and W_sv_GW at 900 eV": 4.547}, "error_in_%": {"F and W at 400 eV": 17.6, "F and W_sv at 400 eV": 35.2, "F_h_GW and W_sv_GW at 900 eV": 9.8}}, {"distance_Å": 1.4, "all_electrons_eV": -1.266, "VASP_eV": {"F and W at 400 eV": -0.849, "F and W_sv at 400 eV": -0.501, "F_h_GW and W_sv_GW at 900 eV": -1.049}}, {"distance_Å": 1.5, "all_electrons_eV": -4.337, "VASP_eV": {"F and W at 400 eV": -4.094, "F and W_sv at 400 eV": -3.838, "F_h_GW and W_sv_GW at 900 eV": -4.224}}, {"distance_Å": 1.6, "all_electrons_eV": -5.956, "VASP_eV": {"F and W at 400 eV": -5.773, "F and W_sv at 400 eV": -5.624, "F_h_GW and W_sv_GW at 900 eV": -5.897}}, {"distance_Å": 1.8, "all_electrons_eV": -6.844, "VASP_eV": {"F and W at 400 eV": -6.721, "F and W_sv at 400 eV": -6.709, "F_h_GW and W_sv_GW at 900 eV": -6.82}}, {"distance_Å": 2.0, "all_electrons_eV": -6.343, "VASP_eV": {"F and W at 400 eV": -6.269, "F and W_sv at 400 eV": -6.282, "F_h_GW and W_sv_GW at 900 eV": -6.324}}]}, "run_times": ["a free atom's levels in PySCF, in r²SCAN and then Hartree–Fock, to choose its frozen core, 2 runs (1 atoms): 3 to 18 s each on 16 vCPUs (AMD EPYC).", "all-electron runs of a free atom in PySCF: a search of its configurations in r²SCAN, and then LDA, PBE0, ωB97M-V, Hartree–Fock, MP2 and CCSD(T), 2 runs (1 atoms): 6 to 309 s each on 16 vCPUs (AMD EPYC).", "all-electron runs of the pair at each distance in PySCF: a search of its configurations in r²SCAN, and then LDA, PBE0, ωB97M-V, Hartree–Fock, MP2 and CCSD(T) (2 atoms): 3,267 s on 32 vCPUs (AMD EPYC).", "a search of the pair's configurations, in all-electron Hartree–Fock in PySCF (2 atoms): 1,434 s on 16 vCPUs (AMD EPYC).", "all-electron runs of a free atom in PySCF, from each high-spin filling of its s and d orbitals: r²SCAN, LDA, PBE0, ωB97M-V, Hartree–Fock, MP2 and CCSD(T) (1 atoms): 292 s on 16 vCPUs (Intel Xeon).", "a wider search of the pair's configurations, in all-electron r²SCAN in PySCF (2 atoms): 678 s on 32 vCPUs (AMD EPYC).", "all-electron r²SCAN single points without spin in PySCF, of the pair and its atoms (2 atoms): 163 s on 16 vCPUs (AMD EPYC)."]}